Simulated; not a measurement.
{"step": "Ni(CH2CHCH2)(Cp)* → Ni(cyclo[CCHCHCHCH])(CH2CHCH2)* + H*", "covered_by": "C2H5*, 4 in the cell, or 4.3 a nm²", "abbreviations": {"Cp": "cyclopentadienyl, C5H5"}, "face": "NiAl(110)", "about": "Part of a network of reactions for the thermal atomic layer deposition of NiAl on itself. The slab was cut from the crystal at rev-vdW-DF2's lattice (a = 2.881 Å), and is 6.2 Å thick, with its lowest 50% of atoms held and Al and Ni outermost. In rev-vdW-DF2 it had the lowest surface energy of 8 endings of 5 low-index faces that aren't polar, each in its smallest cell, at chemical potentials midway between those of the film's equilibria with its two neighbouring solids. In rev-vdW-DF2's tests of this slab with Cl, CO and an adatom, a finer k-mesh than the energies' moved an energy of adsorption by up to 0.02 eV (1.2%), a wider cell (where the site was the same) by 0.01 eV (1.1%), and more held layers by 0.04 eV (2.9%), where the percentages are of those energies' mean size.", "method": "Plane-wave PAW DFT in our DFT code. rev-vdW-DF2 made the structures and vibrations, from starts that learned potentials proposed, and r²SCAN+rVV10, optB88-vdW and RPBE are single points on those structures. optB88-vdW is close kin to rev-vdW-DF2, so their agreement shows little. RPBE has no dispersion, so it binds large fragments too weakly, to the slab and to each other. A star marks what is adsorbed. Energies are electronic, with no zero-point energy unless they say so. PET-MAD ran with D3 dispersion. The slab is Al32Ni32, with its lowest 32 atoms held, in a cell of 0.94 nm² by 27.5 Å, with a dipole correction. Its k-mesh is 2×2 shifted for structures and 3×3 for energies, which are extrapolated from a Gaussian smearing of 0.2 eV. Each energy had a search for lower electronic states. rev-vdW-DF2's also tested for a magnet, and the other methods have spin only where it found one. In a bond or a structure the slab's atoms are marked (s) and the layer's (l), and z is from the slab's highest atom under the layer alone. Atoms count as bonded within 1.22 times the sum of their covalent radii plus 0.1 Å, and hollows of different stacking aren't told apart. Wavenumbers are with the slab held still, so by the reduced mass the stretch of a bond to one of its atoms is too low, by up to about half where that atom is much the lighter. The layer is held still too, so the stretch of a heavy atom's bond to one of its light atoms can be several times too low. The layer's copies are spectators, and whatever the equation names is added to them. Every structure has that same count, which stay whole on the slab but are arranged anew, and its energy is taken against the layer alone, as its own search arranged it, which needn't be the lowest way. What is added can squeeze the spectators into the rest of a small cell, which can cost more than on a wide face at this coverage. Only a metal atom that is added, bare or in a complex, may bond to spectators, and not if one of its ligands is their like. Any other bond to one counts as another species, and so as another step. Whether such a layer would form, or last at a process's temperature, isn't tested here. Each reactant and product is at its lowest found, in a cell of its own with the whole layer. But Ni(CH2CHCH2)(Cp)* was sought by landing the free molecule, so a lower form may lie behind a barrier. A path may pass through such a form, and the values still count from the given one.", "the_layer_alone_in_rev-vdW-DF2": {"copies_by_their_bonds": {"C to 1 Al": 4}}, "search": "The learned potential PET-MAD began 18 scans and 40 guesses with the bonds half made, tried tops in 64 further arrangements of the spectators, and refined the lowest. DFT tried 3 of its lowest paths, and a lower one may exist. Moves between sites, of the spectators too, are taken to be faster than the step.", "known_errors": ["Against 15 barriers of small molecules on Ru, Rh, Ir and NiAl, derived from measurements (three are those of functionals that match molecular beams, one of them RPBE), the mean absolute error was 0.41 eV (46% of the mean size) in rev-vdW-DF2, 0.50 (55%) in r²SCAN+rVV10, 0.35 (39%) in optB88-vdW and 0.16 (18%) in RPBE. On average rev-vdW-DF2 put the 7 from the gas 0.56 eV (77%) too low, the 5 splittings on the surface 0.29 eV (31%) too low and the 3 recombinations 0.28 eV (22%) too high. In rev-vdW-DF2, 29 differences between them of over 0.2 eV (0.87 on average) were 58% off, and 86% had the right sign. So rev-vdW-DF2 missed our pass mark (0.2 eV and 25%, with differences under 50% off and 85% right in sign). RPBE met it. Trends between faces are barely tested. No measured case had a halogen, a precursor or a large ligand, or was on Mo or a silicide.", "In all 26 whole reactions that were checked against tabulated enthalpies (of metal halides, carbonyls and RuO₄), all four methods put the way from the gaseous precursor to the film too far uphill, by a mean 1.6 to 1.9 eV a molecule (47% to 57% of the mean size). Their spread doesn't show this error, and how it's shared among the steps is unknown.", "That check is of clean faces. Among spectators only two values were checked, water's binding among O on Ru and CO's barrier to burning among O on Rh (with 0.44 of a layer, against the measured 0.5), and the mean absolute error was 0.18 eV (20% of the mean size) in rev-vdW-DF2, 0.33 (37%) in r²SCAN+rVV10, 0.18 (21%) in optB88-vdW and 0.27 (30%) in RPBE. These are too few for a pass.", "A lower arrangement may exist. A fragment that is no step's reactant has seldom had such a start.", "Of 161 random states and tops on covered faces, a search twice as long from another seed found one lower by over 0.1 eV for 29 (18%), by 1.12 eV at most, and only a higher one for 25. It found one for 1 of the 2 that had none.", "In 14 random cases with no spin in the narrower cells, VASP's r²SCAN+rVV10 gave the saddles' heights over their two ends within 0.008 eV of this program's on average (1.0% of their mean size), and 0.04 eV at worst."], "outcome": "The top is a saddle that was converged on DFT's forces, with a negative curvature along its mode. DFT relaxations from its two sides gave the structures before and after it. Those could stop at 0.05 eV/Å, so either may be a shelf and no true minimum.", "top_above_the_reactants_eV": {"covered": {"rev-vdW-DF2": 1.11, "r²SCAN+rVV10": 0.89, "optB88-vdW": 1.31, "RPBE": 2.01, "range": "1.12 eV, 84% of their mean size (0.42 eV without RPBE)"}, "clean": {"rev-vdW-DF2": 0.79, "r²SCAN+rVV10": 0.69, "optB88-vdW": 0.89, "RPBE": 1.32}}, "top_above_the_free_molecule_eV": {"covered": {"rev-vdW-DF2": 0.73, "r²SCAN+rVV10": 0.23, "optB88-vdW": 0.87, "RPBE": 3.09, "range": "2.86 eV, 233% of their mean size (0.64 eV without RPBE)", "signs": "agree"}, "clean": {"rev-vdW-DF2": 0.19, "r²SCAN+rVV10": 0.02, "optB88-vdW": 0.2, "RPBE": 1.5}}, "rise_of_the_top_from_the_clean_face_eV": {"rev-vdW-DF2": 0.54, "r²SCAN+rVV10": 0.21, "optB88-vdW": 0.67, "RPBE": 1.59, "range": "1.38 eV, 183% of their mean size (0.46 eV without RPBE)", "signs": "agree"}, "rates": {"about": "By transition-state theory, at kT/h over the highest in free energy of the top and the two sides, with no tunnelling, diffusion or count of equivalent paths. Where two fragments meet, a constant is per site, and is to be multiplied by both coverages. The adsorbate's atoms vibrate harmonically on a rigid slab, with imaginary modes and those under 50 cm⁻¹ raised to that, which understates the entropy of what is loosely bound. They leave out the layer's own vibrations and the entropy of its arrangements. The products apart have no energy here, so no rise to them is counted.", "°C": [200, 300, 400], "forward": {"rev-vdW-DF2_zero_point_change_to_the_top_eV": -0.16, "rev-vdW-DF2_prefactor_over_the_top_at_300_°C_per_s": "4.1e+11", "log10_rate_constant_per_s": {"rev-vdW-DF2": [1.5, 3.3, 4.6], "r²SCAN+rVV10": [3.8, 5.2, 6.2], "optB88-vdW": [-0.7, 1.5, 3.1], "RPBE": [-8.1, -4.6, -2.2], "range": [11.9, 9.8, 8.4], "range_without_RPBE": [4.5, 3.7, 3.1]}}, "from_the_gas": {"about": "Of an ideal gas that is trapped at every collision, and then either leaves or takes this step, on 15 sites a nm². It assumes a free way to where the path begins, which may be a ready hole in the layer, so the real chance may be orders of magnitude lower.", "collisions_per_site_and_s_at_10_Pa": [6300.0, 5700.0, 5300.0], "log10_chance_per_collision_if_the_way_in_is_free": {"rev-vdW-DF2": [-11.8, -10.5, -9.5], "r²SCAN+rVV10": [-6.6, -6.2, -5.8], "optB88-vdW": [-13.3, -11.8, -10.6], "RPBE": [-37.0, -31.3, -27.3], "range": [30.4, 25.1, 21.5], "range_without_RPBE": [6.7, 5.6, 4.8]}}}, "in_rev-vdW-DF2": {"apart": {"Ni(CH2CHCH2)(Cp)*": "no bond to the slab"}, "along_the_path": {"before": {"eV_against_the_top_on_the_structures_mesh": -1.03, "parting_C18–H19_Å": 1.09, "bonded": "it lies clear of the slab"}, "top": {"eV_against_the_top_on_the_structures_mesh": 0.0, "parting_C18–H19_Å": 1.68, "bonded": "C to 1 Al and 1 Ni; H to 1 Ni"}, "after": {"eV_against_the_top_on_the_structures_mesh": -0.63, "parting_C18–H19_Å": 2.64, "bonded": "C to 1 Al and 1 Ni; H to 1 Al and 2 Ni"}}, "at_the_top": {"bonds_to_the_slab_Å": {"C18–Ni(s)": [2.0], "C18–Al(s)": [2.43], "H19–Ni(s)": [1.5]}, "own_bonds_Å": {"Ni1–C2": 2.0, "Ni1–C5": 1.94, "C2–C5": 1.42, "Ni1–C7": 2.0, "C5–C7": 1.42, "Ni1–C10": 2.18, "Ni1–C12": 2.04, "C10–C12": 1.45, "Ni1–C14": 2.06, "C12–C14": 1.42, "Ni1–C16": 2.07, "C14–C16": 1.43, "Ni1–C18": 2.29, "C10–C18": 1.44, "C16–C18": 1.46}, "bader_charge_e": -0.4, "bader_charges_e": {"Ni1": 0.56, "C2": -0.13, "C5": -0.08, "C7": -0.13, "C10": -0.16, "C12": -0.12, "C14": -0.11, "C16": -0.17, "C18": -0.39}, "work_function_eV": {"the_layer_alone": 4.59, "with_it": 3.48}, "wavenumbers_cm-1": "788i 56 61 79 84 94 135 149 189 222 243 292 334 348 375 410 453 555 559 586 708 741 774 802 816 819 841 871 888 898 902 939 986 1004 1010 1038 1086 1155 1185 1204 1255 1298 1351 1373 1387 1452 1470 1837 3015 3018 3062 3092 3106 3108 3119 3133 3148", "to_the_nearest_spectators_Å": ["H17–H(l) 2.02", "H19–H(l) 2.13", "H8–H(l) 2.16"], "structure_Å": "Ni1 0.00 0.00 3.77; C2 -0.25 1.21 5.34; H3 0.05 0.61 6.21; H4 0.16 2.22 5.30; C5 -1.46 0.92 4.65; H6 -1.96 1.69 4.05; C7 -1.81 -0.44 4.51; H8 -2.61 -0.72 3.82; H9 -1.61 -1.16 5.31; C10 1.46 0.62 2.28; H11 1.68 1.65 2.03; C12 2.01 -0.09 3.42; H13 2.76 0.31 4.10; C14 1.47 -1.41 3.43; H15 1.70 -2.20 4.13; C16 0.50 -1.45 2.38; H17 -0.16 -2.29 2.18; C18 0.57 -0.24 1.56; H19 -0.96 0.35 1.17; Al(s) 2.04 0.06 -0.34; Ni(s) -0.40 0.00 -0.17; H(l) -1.97 -3.19 2.03; H(l) -2.81 1.00 2.01; H(l) -3.88 -1.86 2.50"}}, "notes": ["In RPBE the reactant lies above the free molecule at this structure, so barriers and rates from that state mean little there."], "run_times": ["a search for a fragment's layers with the learned potential PET-MAD (148 atoms): 3,799 s on 16 vCPUs (AMD EPYC).", "anneals by molecular dynamics, and relaxations with a learned potential, and not DFT (92 atoms): 138 s on one shared H100.", "relaxations with a learned potential, and not DFT (92 atoms): 2 s on one shared H100.", "rev-vdW-DF2 relaxation of a slab in our DFT code, 5 runs (92 atoms): 101 to 171 s each on 16 vCPUs (AMD EPYC, Intel Xeon).", "rev-vdW-DF2 single point on a slab in our DFT code, with a search for lower electronic states, 4 runs (92 to 111 atoms): 41 to 423 s each on 16 vCPUs (AMD EPYC, Intel Xeon).", "a search for a fragment's poses with the learned potential PET-MAD (83 atoms): 592 s on 16 vCPUs (AMD EPYC).", "a search for a step's saddles with the learned potential PET-MAD, 2 runs (83 to 111 atoms): 1,611 to 1,700 s each on 16 vCPUs (AMD EPYC, Intel Xeon).", "a search for a fragment's poses among spectators with the learned potential PET-MAD (111 atoms): 492 s on 16 vCPUs (AMD EPYC).", "rev-vdW-DF2 search for a saddle and its ends in our DFT code, with the learned potential PET-MAD choosing the steps (111 atoms): 2,005 s on 16 vCPUs (Intel Xeon).", "r²SCAN+rVV10 single point on a slab in our DFT code, with a search for lower electronic states, 2 runs (92 to 111 atoms): 163 to 189 s each on 16 vCPUs (AMD EPYC, Intel Xeon).", "optB88-vdW single point on a slab in our DFT code, with a search for lower electronic states, 2 runs (92 to 111 atoms): 46 to 66 s each on 16 vCPUs (AMD EPYC).", "RPBE single point on a slab in our DFT code, with a search for lower electronic states, 2 runs (92 to 111 atoms): 30 to 35 s each on 16 vCPUs (AMD EPYC).", "rev-vdW-DF2 force constants of an adsorbate by finite differences in our DFT code, 4 runs (111 atoms): 314 to 609 s each on 16 vCPUs (AMD EPYC, Intel Xeon)."]}